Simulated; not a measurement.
{"formula": "YbSe", "space_group": "Fm-3m", "property": "relaxed structure and formation energy", "method": {"name": "r²SCAN+rVV10", "program": "our DFT code", "known_error": "On compounds with a large volume per atom in our tests, it missed measured formation enthalpies by 0.06 eV per atom and volumes by 1.7% on average."}, "notes": ["A learned potential took the relaxation's first steps, and DFT finished it. No distortion of lower symmetry was looked for, except any that an order of spins or orbitals brings, so the crystal may be unstable against one.", "The hull is built from a list of measured and predicted phases of these elements, in the same method. Most of those were relaxed by a learned potential and then loosely by DFT, which in a few left the potential's cell as it was.", "The formation energy is relative to fcc Yb and trigonal Se.", "r²SCAN binds trivalent Yb too weakly, by about 0.6 eV for each Yb atom beyond its usual error, and divalent YbCl₂ by 0.4, in our tests against measurement."], "caution": "Some of these results are doubtful; see the notes after them.", "values": {"formation_energy_eV_per_atom": -2.295, "energy_above_hull_meV_per_atom": 0, "cohesive_energy_eV_per_atom": 4.77, "band_gap_eV": 0.0, "states_at_fermi_level_per_eV_per_atom": 0.47, "unenhanced_sommerfeld_coefficient_mJ_per_K2_per_mol_of_atoms": 1.12, "density_g_per_cm3": 8.65, "volume_Å3_per_atom": 24.18, "magnetic_order": "none", "formation_energy_with_spin_orbit_eV_per_atom": -2.273, "band_gap_with_spin_orbit_eV": 0.0, "states_at_fermi_level_with_spin_orbit_per_eV_per_atom": null, "dimensions_of_bonding": 3, "is_polar": false, "nearest_neighbours_Å": {"Yb–Se": 2.89}, "neighbours": {"Yb": "6 Se at 2.89 Å [YbSe₆ octahedron]", "Se": "6 Yb at 2.89 Å"}, "lowest_mixture_of_other_formulas": [{"formula": "Yb3Se4", "space_group": "C2/m", "share_of_atoms": 0.875, "formation_energy_eV_per_atom": -2.077, "structure_is_by_analogy": true}, {"formula": "Yb", "space_group": "Im-3m", "share_of_atoms": 0.125, "formation_energy_eV_per_atom": -0.03, "lies_below_the_elements_reference": true, "structure_is_from": "the Materials Project"}], "energy_above_that_mixture_meV_per_atom": -474}, "measured": ["Measured at an unlisted temperature: a = 5.867 Å (Wyckoff, Crystal Structures, volume 1, 1963; COD 9008774). The relaxed volume is 4.2% smaller.", "The measured band gap is about 1.5 eV, from 4f to 5d states, at an unstated temperature, by optical absorption, on a film, taken here to be of the form with space group Fm-3m (Narayanamurti et al., Physical Review B, 1974).", "A measured gap includes the effects of vibrations and of spin–orbit coupling, which usually narrow it, and an optical one is lower again by the exciton's binding. Where the gap is indirect, a value that isn't said to be direct or indirect may be the lowest direct gap.", "Measured: band gap 1.45 eV (upper end of a quoted experimental range).", "Measured: formation enthalpy -443.9 kJ/mol (298 K).", "Measured: formation enthalpy -443.9 kJ/mol (298 K, mean of second and third law, EuSe thermal functions used, Knudsen weight loss).", "Measured: optical gap 1.5 eV (optical absorption).", "Measured: volume 26.09 Å³/atom (diffraction).", "Measured: volume 22.67 Å³/atom (diffraction)."], "structure": {"cell": {"a": 5.783}, "sites": [["Yb", "4a", 0, 0, 0], ["Se", "4b", 0.5, 0.5, 0.5]], "relaxed_in": "r²SCAN+rVV10", "before_relaxation": {"source": "a measured one from the Crystallography Open Database", "space_group": "Fm-3m", "cell": {"a": 5.867}, "sites": [["Yb", "4a", 0, 0, 0], ["Se", "4b", 0.5, 0.5, 0.5]]}}, "notes_on_the_results": {"notes": ["The values with spin–orbit coupling rest on a further run, with no atom moved. All the others leave it out. In our tests on six compounds, our DFT code and VASP differed by 0.01 eV per atom on average in the coupling's effect on the formation energy. The states vary steeply with energy near the Fermi level, so their average can be far from the density at that level itself.", "The states at the Fermi level are averaged over about 0.1 eV. Its bands overlap so little that this average may be what gives it most of them, so they and the Sommerfeld coefficient are only rough.", "Through its 6 Se, Yb shares edges with 12 Yb, and corners with 6 Yb (Yb–Se–Yb 180°).", "Learned potentials relaxed some other structures of this formula and put them higher, and DFT didn't calculate them. The nearest is in space group P6_3/mmc, and is estimated to lie about 210 meV per atom higher.", "The relaxed crystal is itself among the listed phases, one from the Materials Project, and the Materials Project or the COD lists a sample in its space group.", "No lower state came from starting with parallel spins.", "It has no gap, as the valence and conduction bands overlap, by at least 0.15 eV. r²SCAN puts ytterbium's filled 4f states too high, which often closes a gap. In that functional the crystal's electrons nearly fill whole bands, so the real one may well be a semiconductor."]}, "run_times": {"relaxation_and_ground_state": ["Our DFT code, r²SCAN+rVV10 single point, 4 runs (2 atoms): from 3 s (10×10×10 k-mesh, light settings) to 10 s (6×6×6 k-mesh, spin-polarised) on 4 vCPUs (Intel Xeon), summing to 27 s.", "Our DFT code, r²SCAN+rVV10 relaxation, 2 runs (2 atoms): 22 s (12×12×12 k-mesh, 5 steps) and 25 s (16×16×16 k-mesh, 4 steps) on 4 vCPUs (Intel Xeon).", "Our DFT code, r²SCAN+rVV10 single point with band energies (2 atoms, 1,024 k-points, bands at 145 k-points): 6 s on 4 vCPUs (Intel Xeon).", "Our DFT code, r²SCAN+rVV10 single point with density of states (2 atoms, 14×14×14 k-mesh): 12 s on 4 vCPUs (Intel Xeon).", "Our DFT code, r²SCAN+rVV10+SOC single point with density of states (2 atoms, 14×14×14 k-mesh): 38 s on 4 vCPUs (Intel Xeon).", "Together these used 8.7 vCPU-minutes."]}}